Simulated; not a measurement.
{"formula": "Y3NbFe8", "space_group": "R3m", "property": "plasma frequency and Fermi velocity", "method": {"name": "r²SCAN", "program": "The DFT code and BoltzTraP2 26.3.1", "known_error": "In our tests on 28 metals, its plasma frequencies missed the measured ones by 13% in the median and were mostly too high, most of all in the magnets Fe and FeSn, at 1.7 and 2.6 times the measured."}, "notes": ["BoltzTraP2 interpolated the bands from 290 irreducible k-points. The sums over the Fermi surface are at 300 K, without spin–orbit coupling. The plasma frequency is Drude's, unscreened. All electrons are taken to have one mean free path λ, which isn't calculated. Correlations that make electrons heavier are left out.", "These are the figures of the magnetic order that is given, and can change much with that order.", "The remaining notes are on the crystal's structure and ground state.", "r²SCAN puts the magnetic metals Cr, Fe and Co too low in energy beside many of their compounds, so one that has been made can seem unstable, most of all where that element is among its competing phases.", "r²SCAN can give a metal moments that are too large, or that the real one lacks, and can choose the wrong order."], "structure": {"cell": {"a": 5.126, "c": 25.099}, "sites": [["Y", "3a", 0, 0, 0], ["Y", "3a", 0, 0, 0.1258], ["Y", "3a", 0, 0, 0.5021], ["Nb", "3a", 0, 0, 0.6264], ["Fe", "3a", 0, 0, 0.313], ["Fe", "3a", 0, 0, 0.8133], ["Fe", "9b", 0.166, 0.834, 0.8987], ["Fe", "9b", 0.1679, 0.8321, 0.3941]], "relaxed_in": "r²SCAN", "starting_structure": "a calculated one from the Alexandria database"}, "values": {"plasma_frequency_eV": 2.33, "rms_fermi_velocity_1e5_m_per_s": 3.41, "resistivity_times_mean_free_path_1e-16_ohm_m2": 34.3, "lowest_plasma_frequency_eV": 2.24, "highest_plasma_frequency_eV": 2.37, "resistivity_times_mean_free_path_along_best_axis_1e-16_ohm_m2": 32.7, "resistivity_times_mean_free_path_along_worst_axis_1e-16_ohm_m2": 38.3, "spin_polarisation_of_current_percent": 57}, "ground_state": {"method": "r²SCAN", "program": "dft", "energy_above_hull_meV_per_atom": 51, "magnetic_order": "ferrimagnetic"}, "notes_on_the_results": {"notes": ["The plasma frequency is 2.37 eV in the ab plane and 2.24 along c, with a root mean square of 2.33.", "The resistivity times λ is 32.7 × 10⁻¹⁶ Ω m² in the ab plane and 38.3 along c, with a harmonic mean of 34.3.", "The mean plasma frequency is 2.06 eV for the majority spin and 1.08 eV for the minority spin, which add in squares. In these sums the two spins have 0.15 and 0.13 states per eV and atom, with root-mean-square velocities of 4.14 and 2.32 × 10⁵ m/s. With one relaxation time, the current's spin polarisation is 57%, in favour of the majority spin."]}, "run_times": {"this_property": ["r²SCAN single point with band energies, 5 runs (12 atoms, 500 k-points, spin-polarised): from 26 s (bands at 58 k-points) to 98 s (bands at 320 k-points) on 16 vCPUs (AMD EPYC), summing to 4.5 min.", "BoltzTraP2, band interpolation and Boltzmann transport, 3 runs (12 atoms, 15 bands): from 4 s (132 irreducible k-points) to 5 s (58 irreducible k-points) on 4 vCPUs (AMD EPYC), summing to 13 s.", "Together these used 72 vCPU-minutes."]}}